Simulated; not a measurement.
{"formula": "Sr3Ni2O6", "space_group": "R-3c", "property": "dielectric response", "method": {"name": "r²SCAN+U (U = 2.4 eV on Ni) finite displacements for the vibrations and the Born charges, by forces and Berry phases, and HSE06 perturbation theory for the electronic permittivity, at 0 K, in its magnetic order", "program": "dft", "known_error": "In our tests of this method on magnetic insulators in which HSE06 gave a value, most of them with a U, the electronic permittivity was typically 5% from the measured one (12 crystals, whose mean errors reached 10%), and the static one typically 7% (15, many measured at room temperature, whose mean errors reached 21%)."}, "notes": ["Perturbation theory here doesn't take r²SCAN with spin, so the electronic permittivity is HSE06's, on the same structure.", "The indices and the reflectance, at normal incidence, hold well below the gap and above the vibrations, and the polarisability is by Clausius and Mossotti's relation. A single permittivity is a mean over directions, and the single index and the reflectance follow from the mean electronic permittivity. The principal indices are listed lowest first, and the birefringence is their spread.", "Tensors have x along a and y in the plane of a and b, and a Born tensor is that of the atom at its site's listed position, with a row for each direction of the field. An element's sites are numbered in the structure's order.", "The listed frequencies are harmonic, at Γ and transverse, with each degenerate set given once. Stability away from Γ wasn't calculated.", "The remaining notes are on the crystal's structure and ground state.", "In our tests on oxides of divalent Mn or Ni, the gap in r²SCAN with a U was mostly too narrow, by up to 1.8 eV.", "r²SCAN+U can choose the wrong magnetic order, or give one to a crystal that really has none."], "caution": "The crystal's structure or ground state is in some doubt; see the notes after the results.", "values": {"static_permittivity": 12.6, "electronic_permittivity": 4.55, "ionic_permittivity": 8.07, "refractive_index": 2.13, "principal_refractive_indices": [2.073, 2.073, 2.249], "birefringence": 0.177, "reflectance_below_the_gap": 0.131, "electronic_polarisability_Å3_per_formula_unit": 18.1, "static_permittivity_tensor": [[11.8, 0, 0], [0, 11.8, 0], [0, 0, 14.2]], "electronic_permittivity_tensor": [[4.3, 0, 0], [0, 4.3, 0], [0, 0, 5.06]], "born_charges_e": [{"site": "Sr", "mean": 2.66, "tensor": [[2.65, 0, 0], [0, 3.08, 0.44], [0, 0.36, 2.25]]}, {"site": "Ni1", "mean": 2.02, "tensor": [[1.1, 0, 0], [0, 1.1, 0], [0, 0, 3.84]]}, {"site": "Ni2", "mean": 2.13, "tensor": [[1.82, -0.03, 0], [0.03, 1.82, 0], [0, 0, 2.76]]}, {"site": "O", "mean": -2.02, "tensor": [[-1.56, 0.47, -0.14], [0.37, -2.28, 0.37], [-0.25, 0.52, -2.23]]}], "infrared_active_frequencies_cm-1": [124, 130, 145, 169, 177, 212, 230, 256, 314, 355, 383, 419, 446, 450, 509, 515, 548], "permittivity_that_each_adds": [0.05, 0.11, 0.0, 0.0, 0.44, 1.27, 2.32, 2.37, 0.01, 0.0, 0.04, 0.03, 0.06, 0.14, 0.5, 0.35, 0.38], "other_optical_frequencies_cm-1": [116, 116, 126, 133, 172, 176, 177, 209, 233, 245, 255, 265, 266, 270, 344, 397, 410, 432, 491, 506, 521, 527, 543, 586, 599], "highest_polar_longitudinal_frequency_cm-1": 623}, "structure": {"cell": {"a": 9.486, "c": 10.777}, "sites": [["Sr", "18e", 0.3663, 0, 0.25], ["Ni", "6a", 0, 0, 0.25], ["Ni", "6b", 0, 0, 0], ["O", "36f", 0.0252, 0.1691, 0.3917]], "relaxed_in": "r²SCAN+U (U = 2.4 eV on Ni)", "starting_structure": "a guess, made by putting other elements into another crystal's structure, and relaxing or resizing it with learned potentials"}, "ground_state": {"method": "r²SCAN+U", "program": "dft", "energy_above_hull_meV_per_atom": 0, "magnetic_order": "ferromagnetic", "kind_of_order_is_decided_in_this_method": false}, "notes_on_the_results": {"notes": ["Of the 8.07 that the ions add to the mean permittivity, 2.37 comes from the vibration at 256 cm⁻¹ (kinetic energy 52% Ni and 39% O), 2.32 from that at 230 cm⁻¹ (45% Sr, 30% O and 25% Ni) and 1.27 from that at 212 cm⁻¹ (46% Ni and 44% O). The lowest vibration that adds 0.1 or more is at 130 cm⁻¹ (74% Sr and 19% Ni), and adds 0.11. The polar vibrations' mean frequency, weighted by what each adds and taken over inverse squares, is 244 cm⁻¹.", "The lowest optical vibration's kinetic energy is 94% Sr, and the highest one's 100% O.", "The structure's symmetry forbids piezoelectricity.", "For comparison, the crystal was relaxed again and calculated wholly in PBEsol, with a U of 6.2 eV on Ni. Its volume there is 1.7% smaller. That gives a mean electronic permittivity of 5.37 and a static one of 13.7, with the lowest vibration at 115 cm⁻¹. That relaxation, and any run in PBEsol with phonons or Berry phases, count in this record's times, but not in its values.", "The remaining notes are on the crystal's structure and ground state.", "The magnetic order is undecided, since the lowest states are too close to rank with confidence.", "The gap depends on the order: in r²SCAN+U and on the same k-points, another state, with opposed spins and no net moment, has a gap that is 0.06 eV wider."]}, "run_times": {"this_property": ["r²SCAN+U finite-difference Γ-point phonons with their ground state (22 atoms, 54 k-points, spin-polarised): 7.0 min on 16 vCPUs (AMD EPYC).", "r²SCAN+U single point with Berry-phase polarisation, 13 runs (22 atoms, 5×5×5 k-mesh, spin-polarised): 66 s to 3.3 min each on 16 vCPUs (AMD EPYC), summing to 33 min.", "HSE06 single point (22 atoms, 3×3×3 k-mesh, spin-polarised): 70 s on 16 vCPUs (AMD EPYC).", "HSE06 DFPT permittivity and Born charges with their ground state (22 atoms, 3×3×3 k-mesh, 4×4×4 k-mesh for the field's response in a reduced basis, 2×2×2 k-mesh for the exact exchange in that response, spin-polarised): 90 min on 32 vCPUs (Intel Xeon).", "PBEsol+U single point, 2 runs (22 atoms, spin-polarised): 16 s (54 k-points) and 29 s (128 k-points) on 4 vCPUs (AMD EPYC).", "PBEsol+U relaxation (22 atoms, 54 k-points, spin-polarised, 6 steps): 54 s on 16 vCPUs (Intel Xeon).", "PBEsol+U single point with band energies, 3 runs (22 atoms, 128 k-points, spin-polarised): from 11 s (bands at 12 k-points) to 33 s (bands at 40 k-points) on 16 vCPUs, summing to 75 s.", "PBEsol+U DFPT Γ-point phonons, permittivity and Born charges with their ground state (22 atoms, 54 k-points, 96-point k-mesh for the field's response in a reduced basis, spin-polarised): 18 min on 16 vCPUs (Intel Xeon).", "Together these used 64 vCPU-hours."]}}